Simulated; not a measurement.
{"formula": "SrNi6Sn6", "space_group": "Immm", "property": "optical response and colour of a metal", "method": {"name": "r²SCAN", "program": "dft", "known_error": "In our tests on 21 metals, its reflectance near 633 nm missed the measured one by 4 percentage points in the median, but by 19 to 28 in copper, TiN and AuAl₂, and in an earlier test by 38 in VN."}, "notes": ["The spectrum is that of independent particles, without local fields or spin–orbit coupling. The free electrons' damping isn't calculated, but taken as 0.1 eV. The transitions between bands are smeared by 0.1 eV, and their lifetimes, which would smooth peaks and dips, are left out.", "A reflectance is a flat surface's at normal incidence, and the colour is that of its mirror reflection in daylight. They and ε are means over polarisations. The film is free-standing and has that mean ε, and the sunlight is AM1.5G. The sphere is far smaller than the wavelength, and a value for a range is a mean over photon energy. The dip is the lowest clear local minimum from 390 to 750 nm, and its place is only rough.", "The lowest plasmon is taken as the first energy at which ε₁ rises through zero with an ε₂ under 2, or under 5 if that zero is sharp. The strongest peak of energy loss can lie far higher. Over 8 eV ε₁ often grazes zero, so the plasmon can be many eV wide, and another zero could have counted. Its energy hasn't been tested against measurement."], "values": {"unscreened_plasma_energy_of_free_electrons_eV": 3.16, "least_unscreened_plasma_energy_over_polarisations_eV": 2.49, "polarisation_of_plasmon_and_onset": "along b", "lowest_plasmon_eV": 15.04, "interband_onset_eV": null, "reflectance_percent": {"450 nm": 47, "550 nm": 47, "633 nm": 49, "650 nm": 49}, "permittivity_at_633_nm": {"ε1": 4.0, "ε2": 18}, "dip_in_reflectance": {"wavelength_nm": 530, "reflectance_percent": 47}, "interband_ε2": {"0.5 eV": 60, "0.75 eV": 37, "1 eV": 33, "1.25 eV": 27, "1.5 eV": 19, "2 eV": 18, "3 eV": 17, "5 eV": 11}, "colour_CIELAB": {"L*": 75, "a*": 1, "b*": 0, "C*": 1}, "sunlight_absorbed_by_an_opaque_piece_percent": 46, "daylight_through_a_10_nm_film_percent": 26, "width_of_hyperbolic_range_eV": 0.0, "absorption_of_a_small_sphere_in_water_um2_per_um3": {"400 to 700 nm": 13, "700 to 1350 nm": 5.9}, "mean_interband_ε2_from_800_to_2500_nm": 33}, "structure": {"cell": {"a": 5.427, "b": 8.68, "c": 9.361}, "sites": [["Sr", "2a", 0, 0, 0], ["Ni", "4h", 0, 0.2497, 0.5], ["Ni", "8k", 0.25, 0.25, 0.25], ["Sn", "4g", 0, 0.3388, 0], ["Sn", "4i", 0, 0, 0.3386], ["Sn", "4j", 0.5, 0, 0.1733]], "relaxed_in": "r²SCAN", "starting_structure": "a calculated one from the Alexandria database"}, "ground_state": {"method": "r²SCAN", "program": "dft", "energy_above_hull_meV_per_atom": 128, "magnetic_order": "none"}, "notes_on_the_results": {"notes": ["The free electrons' plasma energy is 3.16 eV (2.5 along a, 4.0 along b and 2.8 along c). The plasmon is given for light polarised along b, where the crystal conducts best. That polarisation's ε₁ first rises through zero at 1.58 eV, but with an ε₂ of 16 that is too damped to count as a plasmon. The lowest zero that is sharp, or has little loss, is the plasmon at 15.04 eV.", "For light polarised along b, the ε₂ of the transitions between bands is already over 1 at 0.3 eV, the lowest energy that is looked at, so no onset is given. A clear window, in which it stays under 1 just above the plasmon, is looked for only where the plasmon lies under 5 eV.", "At 633 nm, depending on the polarisation, it reflects 51% along a, 48% along b and 49% along c, a contrast of 3 points.", "The absorption of a small sphere of it in water has no strong, clear peak between 0.5 and 5 eV, but rises to 49 μm² per μm³ by 5 eV. The sphere's plasmon needs ε₁ near −3.5 and a small ε₂.", "From 2.96 eV to 4.03 eV, ε₁ is negative for one polarisation and positive for another, and that is the widest of several such stretches. But to count as hyperbolic it has to be larger in size than ε₂ in both, and no such range is 0.05 eV wide. Within that stretch it comes nearest at 3.97 eV, where ε is −0.76 + 16i along a, −0.79 + 14i along b and 0.86 + 16i along c."]}, "run_times": {"this_property": ["r²SCAN single point with independent-particle optics (13 atoms, 288 k-points, 144-point k-mesh for the optics, 204 bands, k·p interpolation between the k-points): 4.9 min on 4 vCPUs (Intel Xeon)."]}}